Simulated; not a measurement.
{"formula": "LaScPt2Si2", "space_group": "P-3m1", "property": "surface energy and work function", "of": {"face": "(1 0 -1 2)", "termination": "Si, with Pt at 0.56 Å beneath it as cut"}, "method": {"name": "r²SCAN on a slab", "program": "dft", "known_error": "In our r²SCAN tests, work functions were 0.2 eV too low on average and up to 0.7 (37 faces of 16 crystals), and five elements' mean surface energies within 21% of measurement; compounds' are untested."}, "notes": ["The surface stress is rough: in our test on one face of a metal, it went from 0.8 to 1.9 N/m with the mesh and the thickness.", "The cut breaks 9.0 La–Pt (3.33 Å), 9.0 Pt–Si (2.48 to 2.83 Å), 9.0 Sc–Si (2.87 Å), 4.5 La–Sc (3.61 Å), 4.5 La–Si (3.29 Å) and 4.5 Sc–Pt (2.84 Å) bonds per nm², for the two new faces together.", "The slab is bare and stoichiometric. A learned potential (PET-OMat) chose its cut and starting positions, from which r²SCAN relaxed it. A reconstruction may have been missed, and no other thickness was tried.", "The values leave out spin–orbit coupling."], "caution": "Some of these results are doubtful; see the notes after them.", "structure": {"cell": {"a": 4.298, "c": 7.219}, "sites": [["La", "1a", 0, 0, 0], ["Sc", "1b", 0, 0, 0.5], ["Pt", "2d", "1/3", "2/3", 0.3085], ["Si", "2d", "1/3", "2/3", 0.6999]], "relaxed_in": "r²SCAN", "starting_structure": "a calculated one from the Alexandria database", "slab": {"atoms": 30, "thickness_A": 13.0, "surface_cell": {"a": 4.3, "b": 10.37, "gamma": 90.0}}}, "values": {"surface_energy_J_per_m2": 1.26, "work_function_eV": 3.88, "tensile_surface_stress_averaged_over_directions_N_per_m": 1.5, "outer_atoms_move_out_from_slab_middle_A": {"Si": -0.23}}, "ground_state": {"method": "r²SCAN", "program": "dft", "energy_above_hull_meV_per_atom": 9, "magnetic_order": "none"}, "notes_on_the_results": {"notes": ["Those differ slightly, which adds to the error of any difference between the runs, and can by itself fail a check."]}, "run_times": {"this_property": ["The learned potential PET-OMat, first guess at the structure, which DFT may not use (6 atoms): 9 s on 4 vCPUs (AMD EPYC).", "The learned potential PET-OMat, screening and relaxations of candidate slabs, 3 runs (at most 112 atoms): from 30 s (1 face) to 3.5 min (12 faces) on 16 vCPUs, summing to 4.9 min.", "r²SCAN relaxation in a fixed cell, 6 runs (cell with vacuum): from 17 s (12 atoms, 81 k-points, 4 steps) to 2.6 min (48 atoms, 27 k-points, 8 steps) on 16 vCPUs (AMD EPYC), summing to 6.1 min.", "r²SCAN single point, 7 runs: from 25 s (12 atoms, 936 k-points) to 1.9 min (24 atoms, 104 k-points, cell with vacuum) on 16 vCPUs, summing to 6.9 min.", "r²SCAN single point, 4 runs: from 28 s (6 atoms, 1,521 k-points) to 2.0 min (6 atoms, 1,872 k-points) on 4 vCPUs (Intel Xeon), summing to 4.5 min.", "r²SCAN single point (24 atoms, 104 k-points, cell with vacuum): 45 s on 16 vCPUs (AMD EPYC).", "Together these used 5.3 vCPU-hours.", "These runs were for 6 cuts of its faces together."]}}